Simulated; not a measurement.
{"fragment": "SiF4", "formula": "SiF4", "face": "C54-TiSi₂(131)", "about": "Part of a network of reactions for the thermal atomic layer deposition of TiSi2 on itself. The slab was cut from the crystal at rev-vdW-DF2's lattice (a = 4.805, b = 8.267, c = 8.541 Å), and is 7.5 Å thick, with its lowest 50% of atoms held and Si and Ti outermost. In rev-vdW-DF2 its surface energy is 10% above that of the lowest face that was tried, (111), at chemical potentials midway between those of the film's equilibria with its two neighbouring solids. In rev-vdW-DF2's tests of this slab with Cl, CO and an adatom, a finer k-mesh than the energies' moved an energy of adsorption by up to 0.01 eV (0.8%), a wider cell (where the site was the same) by 0.008 eV (0.5%), and more held layers by 0.01 eV (0.7%), where the percentages are of those energies' mean size. By rev-vdW-DF2's static energies this ending would take up more Si even at the film's Si-poor limit, so a lone fragment here binds to a face that would probably be partly covered. The film is taken to be this form of the crystal, though it may grow in another, or be amorphous.", "method": "Plane-wave PAW DFT. rev-vdW-DF2 made the structures and vibrations, from starts that learned potentials proposed, and r²SCAN+rVV10, optB88-vdW and RPBE are single points on those structures. optB88-vdW is close kin to rev-vdW-DF2, so their agreement shows little, and RPBE has no dispersion, so it binds large fragments too weakly. A star marks what is adsorbed. Each fragment is alone in its cell on a clean face, where a film that grows is crowded and rough. Energies are electronic, with no zero-point energy unless they say so. The slab is Ti24Si48, with its lowest 36 atoms held, in a cell of 1.11 nm² by 25 Å, with a dipole correction. Its k-mesh is 2×2 shifted for structures and 3×3 shifted for energies, which are extrapolated from a Gaussian smearing of 0.2 eV. Each energy had a search for lower electronic states. rev-vdW-DF2's also tested for a magnet, and the other methods have spin only where it found one. Free molecules and solids were relaxed in rev-vdW-DF2 too, in cells and meshes of their own, and each method has one cutoff for them and the slab. Atoms count as bonded within 1.22 times the sum of their covalent radii plus 0.1 Å, and hollows of different stacking aren't told apart. Wavenumbers are with the slab held still, so by the reduced mass the stretch of a bond to one of its atoms is too low, by up to about half where that atom is much the lighter.", "search": "The learned potential PET-MAD relaxed 112 starts, which were made by bringing the free molecule down onto the face, so a form that lies behind a barrier isn't among them. It then tried 96 changes to the lowest. Another learned potential relaxed 144 more starts. DFT relaxed 5 of the proposed structures.", "known_errors": ["Against 9 binding energies of H, O and small molecules on Ru, Rh and Ir, derived from measurements, the mean absolute error was 0.33 eV (29% of the mean size) in rev-vdW-DF2, 0.49 (43%) in r²SCAN+rVV10, 0.33 (29%) in optB88-vdW and 0.29 (25%) in RPBE. In rev-vdW-DF2, all of them were too strong. RPBE's error is mostly that of NH₃ and two alkanes, which it binds too weakly or not at all. In rev-vdW-DF2, 7 differences between them of over 0.2 eV (0.61 on average) were 25% off, and 100% had the right sign. So rev-vdW-DF2 missed our pass mark (0.2 eV and 25%, with differences under 50% off and 85% right in sign). Trends between faces are barely tested. No measured case had a halogen, a precursor or a large ligand, or was on Mo or a compound.", "A random 75 early fragments were searched again, about three times as hard and from another seed. In rev-vdW-DF2 that found a state over 0.1 eV lower (3% of a mean formation energy) in 6 of them, by at most 0.8 eV. The larger ones among them had had about 50 to 65 starts on PET-MAD, where later ones have 112."], "adsorption_energy_eV": {"reaction": "SiF4(g) → SiF4*", "rev-vdW-DF2": -0.52, "r²SCAN+rVV10": -0.64, "optB88-vdW": -0.6, "RPBE": -0.04, "range": "0.60 eV, 133% of their mean size (0.12 eV without RPBE)", "signs": "agree"}, "formation_energy_eV": {"reaction": "4 HF(g) + SiH4(g) → SiF4* + 4 H2(g)", "rev-vdW-DF2": -5.67, "r²SCAN+rVV10": -6.18, "optB88-vdW": -5.96, "RPBE": -4.67, "range": "1.51 eV, 27% of their mean size (0.51 eV without RPBE)", "signs": "agree"}, "desorption": {"about": "Whole, by detailed balance with an ideal gas, assuming that every collision sticks with no barrier, on 15 sites a nm². It may react sooner. The adsorbate's atoms vibrate harmonically on a rigid slab, with imaginary modes and those under 50 cm⁻¹ raised to that, which understates the entropy of what is loosely bound.", "°C": [200, 300, 400], "rev-vdW-DF2_zero_point_change_on_adsorbing_eV": 0.02, "free_energy_of_adsorption_at_10_Pa_eV": {"rev-vdW-DF2": [0.6, 0.82, 1.04], "r²SCAN+rVV10": [0.48, 0.7, 0.91], "optB88-vdW": [0.52, 0.74, 0.96]}, "log10_rate_constant_per_s": {"rev-vdW-DF2": [10.3, 11.1, 11.6], "r²SCAN+rVV10": [9.0, 10.0, 10.6], "optB88-vdW": [9.5, 10.4, 11.0], "range": [1.3, 1.1, 1.0]}, "unbound_at_this_structure_or_too_weakly_bound_for_a_rate_in": ["RPBE"]}, "in_rev-vdW-DF2": {"bonded": "F to 1 Ti", "bonds_to_the_slab_Å": {"F4–Ti(s)": [2.28]}, "own_bonds_Å": {"F1–Si2": 1.57, "Si2–F3": 1.57, "Si2–F4": 1.61, "Si2–F5": 1.56}, "bader_charge_e": -0.07, "bader_charges_e": {"F1": -0.82, "Si2": 3.32, "F3": -0.85, "F4": -0.87, "F5": -0.84}, "work_function_eV": {"clean": 4.38, "with_it": 4.08}, "d_band_centre_of_the_bonded_atoms_when_clean_eV": 0.95, "largest_move_of_a_slab_atom_Å": 0.05, "wavenumbers_cm-1": "20 27 38 59 74 106 244 253 340 352 376 737 901 992 1007", "poses_and_their_eV_above_it_on_the_structures_mesh": [["F to 1 Ti", 0.0], ["Si to 1 Si; F to 1 Ti (×2)", 0.18]], "structure_Å": "F1 0.00 0.00 4.68; Si2 0.05 0.66 3.25; F3 1.51 1.15 2.95; F4 -0.33 -0.51 2.21; F5 -1.00 1.81 3.15; Ti(s) -0.52 -0.90 -0.02"}, "run_times": ["a search for a fragment's poses with the learned potential PET-MAD (77 atoms): 528 s on 16 vCPUs (Intel Xeon).", "relaxations with a learned potential, and not DFT (77 atoms): 16 s on one shared H100.", "rev-vdW-DF2 relaxation of a slab, 6 runs (72 to 77 atoms): 31 to 307 s each on 16 vCPUs (AMD EPYC, Intel Xeon).", "rev-vdW-DF2 single point on a slab, with a search for lower electronic states, 3 runs (72 to 77 atoms): 14 to 431 s each on 16 vCPUs (AMD EPYC, Intel Xeon).", "r²SCAN+rVV10 single point on a slab, with a search for lower electronic states, 2 runs (72 to 77 atoms): 104 to 155 s each on 16 vCPUs (AMD EPYC, Intel Xeon).", "optB88-vdW single point on a slab, with a search for lower electronic states, 2 runs (72 to 77 atoms): 31 to 59 s each on 16 vCPUs (AMD EPYC, Intel Xeon).", "RPBE single point on a slab, with a search for lower electronic states, 2 runs (72 to 77 atoms): 40 to 127 s each on 16 vCPUs (Intel Xeon).", "rev-vdW-DF2 force constants of an adsorbate by finite differences in the DFT code (77 atoms): 724 s on 16 vCPUs (Intel Xeon)."]}